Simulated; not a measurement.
{"formula": "CaFe4As12", "space_group": "Im-3", "property": "relaxed structure and formation energy", "method": {"name": "r²SCAN", "program": "dft", "known_error": "On magnetic metals in our tests, it missed measured formation enthalpies by 0.08 eV per atom and volumes by 2% on average. Its competing phases and elements may have used any of our builds. Put on one zero, their energies agreed within 0.13 meV per atom in nine of ten, but about one magnetic run in fifty ended in another state."}, "notes": ["A learned potential took the relaxation's first steps, and DFT finished it. No distortion of lower symmetry was looked for, except any that an order of spins or orbitals brings, so the crystal may be unstable against one.", "The hull is built from a list of measured and predicted phases of these elements, in the same method. Most of those were relaxed by a learned potential and then loosely by DFT, which in a few left the potential's cell as it was.", "In our tests the cohesive energies of 22 transition metals missed by 0.4 eV per atom on average, and a compound carries its elements' errors in proportion.", "The states at the Fermi level are averaged over about 0.1 eV.", "Our list of phases has no other structure of this formula, so none was compared.", "r²SCAN puts the magnetic metals Cr, Fe and Co too low in energy beside many of their compounds, so one that has been made can seem unstable, most of all where that element is among its competing phases. In our tests, the formation energies of CoSb, Co₂P, Zr₂Co, HfCo₂, FeGe, FeSi and Cr₃Si lay about 0.1 to 0.2 eV per atom above measured ones, but those of Pt's alloys with Cr or Fe (CrPt₃, FePt, FePt₃ and Fe₃Pt) lay about as far below.", "r²SCAN can give a metal moments that are too large, or that the real one lacks, and can choose the wrong order."], "structure": {"cell": {"a": 8.314}, "sites": [["Ca", "2a", 0, 0, 0], ["Fe", "8c", 0.25, 0.25, 0.25], ["As", "24g", 0, 0.1531, 0.3439]], "relaxed_in": "r²SCAN", "before_relaxation": {"source": "a calculated one from the Alexandria database", "space_group": "Im-3", "cell": {"a": 8.359}, "sites": [["Ca", "2a", 0, 0, 0], ["Fe", "8c", 0.25, 0.25, 0.25], ["As", "24g", 0, 0.1549, 0.3428]]}}, "values": {"formation_energy_eV_per_atom": -0.251, "energy_above_hull_meV_per_atom": 3, "cohesive_energy_eV_per_atom": 3.5, "band_gap_eV": 0.0, "states_at_fermi_level_per_eV_per_atom": 0.34, "unenhanced_sommerfeld_coefficient_mJ_per_K2_per_mol_of_atoms": 0.79, "density_g_per_cm3": 6.72, "volume_Å3_per_atom": 16.9, "magnetic_order": "antiferromagnetic", "kind_of_order_is_decided_in_this_method": true, "net_moment_μB_per_formula_unit": 0.0, "dimensions_of_bonding": 3, "is_polar": false, "nearest_neighbours_Å": {"Fe–As": 2.36, "Ca–As": 3.13}, "neighbours": {"Ca": "12 As at 3.13 Å [distorted CaAs₁₂ icosahedron]", "Fe": "6 As at 2.36 Å [FeAs₆ octahedron, angles 84 to 96°]", "As": "2 Fe at 2.36 Å, 2 As at 2.55 and 2.60 Å and 1 Ca at 3.13 Å"}, "shortest_distances_of_other_pairs_Å": {"Ca–Fe": 3.6}, "lowest_mixture_of_other_formulas": [{"formula": "FeAs2", "space_group": "Pnnm", "share_of_atoms": 0.706, "formation_energy_eV_per_atom": -0.134, "structure_is_from": "the Materials Project"}, {"formula": "CaAs3", "space_group": "P-1", "share_of_atoms": 0.235, "formation_energy_eV_per_atom": -0.675, "structure_is_from": "the Materials Project"}, {"formula": "As", "share_of_atoms": 0.059}], "energy_above_that_mixture_meV_per_atom": 3}, "notes_on_the_results": {"notes": ["Through its 12 As, Ca shares faces with 8 Fe. Through its 6 As, Fe shares faces with 2 Ca, and corners with 6 Fe (Fe–As–Fe 123°).", "The formation energy is relative to fcc Ca, ferromagnetic bcc Fe and black As (not its usual form).", "The relaxed crystal is itself among the listed phases, one built by analogy with a form of CaFe₄Sb₁₂."]}, "run_times": {"relaxation_and_ground_state": ["The learned potential PET-OMat, first guess at the structure, which DFT may not use (17 atoms): 10 s on 4 vCPUs (AMD EPYC).", "r²SCAN single point, 6 runs (17 atoms): from 11 s (108 k-points, spin-polarised, light settings) to 35 s (5×5×5 k-mesh, spin-polarised, light settings) on 4 vCPUs, summing to 2.1 min.", "r²SCAN single point, 16 runs (spin-polarised): from 5 s (17 atoms, 256 k-points, light settings) to 1.7 min (34 atoms, 256 k-points) on 16 vCPUs, summing to 10 min.", "r²SCAN relaxation, 4 runs (spin-polarised): from 14 s (17 atoms, 6×6×6 k-mesh, 5 steps) to 86 s (34 atoms, 5×5×5 k-mesh, 5 steps) on 16 vCPUs, summing to 3.5 min.", "r²SCAN single point with band energies (34 atoms, 256 k-points, bands at 35 k-points, spin-polarised): 48 s on 16 vCPUs (AMD EPYC).", "Together these used 3.9 vCPU-hours."]}}